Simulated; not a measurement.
{"material": "amorphous SiO₂/largely crystalline HfO₂ with an oxide layer of 50% Ba and 50% Tl, at 10.9×10¹⁴ cations/cm²", "family": "thinner and thicker dipole layers between amorphous silica and largely crystalline hafnia", "design": {"dopant": "Tl", "codopant": "Ba", "share": 50, "cations": 12}, "added_cations_1e14_per_cm2": {"Ba": 5.44, "Tl": 5.44}, "method": "Learned potentials made this structure. NEP89 quenched the two films, and PET-MAD relaxed them, and then, with every mass set to 25 u, melted the middle of the stack at 5000 K, held it at 3200 K for 4.5 ps, cooled it to 1400 K in 9 ps and then to 100 K, and relaxed it. r²SCAN at 500 eV (PAW, Γ point, dipole correction) then relaxed it for up to 12 steps, towards 0.12 eV/Å. Atoms tagged 0 stayed where the potentials put them, and those tagged 2 moved as one body. The undoped stacks' and crystalline oxides' values were calculated beforehand in the DFT code, with the same PAW files. A threshold shift is the vacuum step of a blank, which is the same stack with a layer of HfO₂, less this stack's. The blank's layer has as many cations as this one. What HSE06 adds to the blank is taken from a blank with eight. No cell was tested for whether bonds still join the silica to the hafnia.", "check_against_measurements": "At this dose the method failed its check. With La, Al and Y, mean shifts from the blank were 0.37 V off, where predicting no shift gives 0.29, though the three came out in the measured order. From the stack with no layer, which wasn't the check's zero, they were 0.20 V off. The measured values were interpolated or scaled from other doses, and the other elements and quantities are unchecked at this one. No measured shift was compared for Ba. No measured shift was compared for Tl.", "limits": "There is no silicon channel, gate metal or fixed charge, and the layer was put at the interface by hand. The potentials have no explicit long-range electrostatics. PET-MAD's energies favour large dipoles more than r²SCAN's do, so it probably exaggerates differences between layers. The slab's free faces can set its gap. The melt's height is fixed by an assumed volume for each oxide, which the added thickness mostly repeats.", "note": "This is one small glass. Its step scatters from glass to glass by 0.6 to 1.2 V, depending on the layer, so only the mean of many is a prediction. A state's shares are as the DFT code divides it among the atoms, and another division would give other shares.", "zero_of_the_shifts": "The blank only adds HfO₂ to HfO₂, which should shift nothing, yet its vacuum step lies 0.41 ± 0.05 V from that of the stack with no layer, for an unknown cause. So the zero of these shifts is unsure by about that much, and those from the blank were mostly more negative than the measured ones.", "threshold_shift_of_all_cells_V": {"mean": -1.543, "standard_error": 0.081, "cells": 124, "mean_from_the_stack_with_no_layer": -1.138}, "r2SCAN": {"vacuum_step_hafnia_less_silica_eV": -0.751, "slab_gap_eV": 3.187, "highest_filled_state_shares": {"O": 0.79, "Si": 0.03, "Hf": 0.0, "Tl": 0.16, "Ba": 0.02}, "lowest_empty_state_shares": {"O": 0.29, "Si": 0.02, "Hf": 0.01, "Tl": 0.67, "Ba": 0.02}, "threshold_shift_V": -0.279, "largest_force_left_eV_per_angstrom": 0.102, "dopants": {"Ba": {"effective_coordination_number": 5.82, "oxygen_bond_angstrom": 2.71, "share_of_its_oxygens_on_Si": 0.61, "share_of_its_oxygens_on_Hf": 0.57}, "Tl": {"effective_coordination_number": 3.1, "oxygen_bond_angstrom": 2.622, "share_of_its_oxygens_on_Si": 0.79, "share_of_its_oxygens_on_Hf": 0.42}}, "Si_O_Si_bridges": 39, "oxygens_on_one_Si": 18, "O_O_bonds": 0}, "structure_from_the_learned_potentials": {"cell_angstrom": [10.5, 10.5, 31.0], "elements": "O Si O Si O O Si Si O Si O Si O O O O Si O O O O Si Si O O O Si O O O O O Si O O O O Si O O O O Si O O Si Si Si O O O Si O O Si O O O O O O Si Si O O O O O Si Si Si Si O Hf O O Hf O O O Hf Hf O O O Hf O Hf O Hf O O Hf O O O O Hf O O O O O Hf Hf O O Hf Hf O O Hf Hf O Hf O O Hf O O O O O O O O Hf O Hf O Hf O O O O O O Hf O O O Hf Hf Hf Tl Ba Ba O Tl Tl O Ba Tl O O Ba Tl Ba Ba O O O O O Tl", "tags": "001110000111110001010111100110010101011101101011111100110110000000000011112222222112121111212222121111112121222222222121111222211122121211112111111111111111111111111", "positions_angstrom": [[10.264, 2.8, 5.462], [2.263, 7.018, 7.007], [2.838, 4.722, 15.751], [7.682, 8.896, 14.592], [3.923, 8.979, 9.947], [3.798, 2.827, 8.252], [10.419, 5.594, 7.502], [8.931, 3.667, 5.971], [3.517, 6.931, 6.004], [4.242, 3.75, 15.855], [5.924, 2.077, 9.564], [4.297, 2.393, 9.704], [7.966, 5.52, 13.022], [8.166, 8.127, 13.226], [2.628, 7.058, 8.587], [5.298, 7.05, 7.827], [6.586, 6.3, 8.42], [8.724, 10.064, 14.913], [7.691, 7.498, 8.485], [8.737, 6.749, 10.833], [1.378, 5.684, 6.823], [8.191, 8.041, 19.577], [1.151, 4.612, 15.778], [9.314, 2.6, 10.031], [0.051, 0.387, 10.822], [4.754, 1.205, 6.31], [3.985, 2.627, 6.647], [8.006, 0.456, 9.81], [3.427, 10.243, 12.354], [5.816, 10.239, 8.281], [1.142, 0.468, 6.092], [0.45, 5.577, 14.67], [9.658, 3.0, 8.532], [3.508, 0.987, 10.028], [2.437, 2.69, 6.099], [5.072, 5.285, 12.485], [10.167, 6.987, 8.279], [7.765, 6.9, 12.207], [4.028, 3.341, 10.934], [0.608, 5.186, 17.257], [7.506, 3.908, 5.185], [1.481, 8.436, 10.597], [6.418, 0.511, 9.589], [3.308, 9.922, 7.402], [8.532, 1.569, 12.262], [5.055, 7.336, 6.24], [0.471, 9.569, 9.945], [9.042, 7.468, 9.381], [6.027, 5.683, 9.848], [9.285, 9.166, 20.111], [9.519, 8.912, 9.794], [5.196, 6.195, 11.197], [1.452, 8.335, 6.499], [1.031, 9.946, 8.499], [2.887, 7.775, 10.002], [6.079, 9.247, 14.749], [5.306, 8.948, 6.017], [3.641, 6.701, 10.955], [5.736, 10.452, 10.966], [5.923, 6.235, 5.375], [10.247, 4.506, 8.684], [1.723, 9.815, 7.077], [6.281, 4.722, 5.946], [6.855, 5.044, 7.435], [4.933, 3.802, 6.018], [8.547, 2.899, 7.354], [9.44, 5.187, 6.281], [0.447, 2.175, 7.947], [0.943, 2.064, 6.378], [4.836, 10.209, 6.975], [4.106, 10.247, 10.931], [9.078, 1.182, 10.833], [7.04, 8.78, 18.727], [9.559, 3.904, 21.582], [0.677, 6.389, 25.752], [0.672, 8.831, 25.813], [9.426, 2.443, 25.391], [2.422, 6.438, 23.793], [4.172, 6.388, 25.75], [2.423, 1.191, 23.809], [2.422, 7.684, 25.382], [4.147, 1.115, 18.336], [8.959, 6.984, 18.615], [9.423, 9.163, 24.0], [2.158, 5.46, 19.754], [5.925, 2.443, 25.391], [3.961, 10.484, 22.076], [5.9, 2.514, 21.476], [0.73, 4.877, 22.247], [2.248, 6.17, 21.618], [5.92, 6.442, 23.792], [2.718, 1.484, 19.757], [0.676, 5.026, 24.275], [2.423, 3.909, 23.994], [7.674, 8.831, 25.815], [0.674, 3.588, 25.81], [8.021, 10.029, 22.191], [9.423, 7.687, 25.384], [8.061, 2.374, 21.478], [5.611, 1.535, 19.819], [0.293, 7.073, 21.022], [5.959, 4.288, 20.553], [3.983, 2.758, 21.961], [6.14, 8.936, 16.968], [4.174, 10.278, 24.291], [2.547, 8.553, 15.387], [9.426, 6.439, 23.796], [9.355, 0.732, 21.205], [7.675, 10.279, 24.294], [5.925, 3.914, 23.996], [7.675, 1.146, 25.768], [2.424, 2.441, 25.391], [0.674, 10.278, 24.292], [9.427, 3.909, 23.992], [7.677, 5.025, 24.273], [0.677, 1.144, 25.768], [4.172, 8.829, 25.812], [9.557, 8.303, 21.985], [4.175, 1.143, 25.767], [4.154, 5.512, 22.166], [0.414, 2.21, 21.488], [4.572, 7.766, 17.056], [9.343, 1.188, 19.251], [5.925, 9.167, 24.004], [7.677, 3.588, 25.806], [5.924, 1.195, 23.809], [5.923, 7.685, 25.382], [2.746, 8.037, 21.228], [2.752, 8.82, 17.316], [0.344, 9.995, 22.119], [4.173, 5.025, 24.274], [2.423, 9.164, 24.0], [1.302, 7.861, 18.185], [9.424, 1.19, 23.81], [7.856, 4.996, 22.227], [7.672, 6.391, 25.746], [0.687, 3.077, 15.728], [2.514, 1.55, 21.714], [3.998, 9.57, 18.962], [5.528, 0.29, 17.03], [4.173, 3.586, 25.807], [6.118, 5.979, 21.654], [0.365, 6.244, 19.019], [4.304, 8.972, 20.774], [0.668, 8.221, 13.909], [8.44, 5.474, 15.88], [4.456, 5.399, 18.569], [5.325, 7.286, 20.414], [8.81, 1.844, 14.678], [9.881, 9.807, 17.527], [4.042, 2.9, 17.282], [6.206, 3.15, 12.47], [2.195, 2.303, 12.134], [2.608, 0.316, 17.171], [4.457, 2.84, 14.558], [3.889, 0.374, 14.725], [7.596, 2.55, 18.464], [4.345, 6.796, 14.452], [0.842, 2.627, 18.376], [6.262, 7.36, 11.718], [7.692, 7.885, 15.933], [9.844, 4.494, 19.762], [7.834, 7.382, 21.055], [5.412, 4.862, 16.072], [10.284, 4.741, 12.356]]}, "structure_after_r2SCAN": {"cell_angstrom": [10.5, 10.5, 31.0], "elements": "O Si O Si O O Si Si O Si O Si O O O O Si O O O O Si Si O O O Si O O O O O Si O O O O Si O O O O Si O O Si Si Si O O O Si O O Si O O O O O O Si Si O O O O O Si Si Si Si O Hf O O Hf O O O Hf Hf O O O Hf O Hf O Hf O O Hf O O O O Hf O O O O O Hf Hf O O Hf Hf O O Hf Hf O Hf O O Hf O O O O O O O O Hf O Hf O Hf O O O O O O Hf O O O Hf Hf Hf Tl Ba Ba O Tl Tl O Ba Tl O O Ba Tl Ba Ba O O O O O Tl", "tags": "001110000111110001010111100110010101011101101011111100110110000000000011112222222112121111212222121111112121222222222121111222211122121211112111111111111111111111111", "positions_angstrom": [[10.264, 2.8, 5.462], [2.263, 7.018, 7.007], [3.818, 4.568, 15.571], [8.591, 8.768, 14.415], [3.887, 9.093, 9.871], [3.798, 2.827, 8.252], [10.419, 5.594, 7.502], [8.931, 3.667, 5.971], [3.517, 6.931, 6.004], [5.171, 3.55, 15.635], [5.958, 2.061, 9.525], [4.341, 2.446, 9.712], [8.214, 5.433, 12.984], [8.792, 7.979, 12.99], [2.628, 7.058, 8.587], [5.298, 7.05, 7.827], [6.586, 6.3, 8.42], [9.663, 9.943, 14.536], [7.691, 7.498, 8.485], [8.842, 6.554, 10.692], [1.378, 5.684, 6.823], [9.436, 7.792, 19.359], [2.147, 4.321, 15.57], [9.286, 2.564, 10.023], [0.093, 0.368, 10.789], [4.754, 1.205, 6.31], [3.985, 2.627, 6.647], [8.021, 0.403, 9.763], [3.484, 10.134, 12.397], [5.816, 10.239, 8.281], [1.142, 0.468, 6.092], [1.312, 5.152, 14.448], [9.658, 3.0, 8.532], [3.526, 1.091, 10.151], [2.437, 2.69, 6.099], [5.162, 5.263, 12.444], [10.167, 6.987, 8.279], [8.065, 6.786, 12.142], [4.208, 3.49, 10.873], [1.599, 4.924, 17.02], [7.506, 3.908, 5.185], [1.525, 8.406, 10.588], [6.43, 0.496, 9.584], [3.308, 9.922, 7.402], [8.55, 1.385, 12.236], [5.055, 7.336, 6.24], [0.495, 9.536, 9.947], [9.053, 7.446, 9.353], [6.102, 5.698, 9.859], [10.59, 8.866, 19.854], [9.544, 8.858, 9.854], [5.326, 6.232, 11.22], [1.452, 8.335, 6.499], [1.031, 9.946, 8.499], [2.956, 7.812, 9.971], [7.006, 9.068, 14.696], [5.306, 8.948, 6.017], [3.813, 6.822, 10.929], [5.739, 10.453, 10.97], [5.923, 6.235, 5.375], [10.247, 4.506, 8.684], [1.723, 9.815, 7.077], [6.281, 4.722, 5.946], [6.855, 5.044, 7.435], [4.933, 3.802, 6.018], [8.547, 2.899, 7.354], [9.44, 5.187, 6.281], [0.447, 2.175, 7.947], [0.943, 2.064, 6.378], [4.836, 10.209, 6.975], [4.095, 10.287, 10.943], [9.11, 1.105, 10.79], [8.29, 8.61, 18.578], [10.852, 3.592, 21.344], [1.986, 6.081, 25.48], [1.98, 8.523, 25.542], [10.735, 2.135, 25.119], [3.731, 6.13, 23.521], [5.481, 6.08, 25.478], [3.732, 0.883, 23.537], [3.731, 7.376, 25.11], [5.393, 0.931, 18.079], [10.12, 6.704, 18.368], [10.732, 8.855, 23.728], [3.36, 5.146, 19.476], [7.234, 2.135, 25.119], [5.26, 10.154, 21.801], [7.203, 2.243, 21.226], [2.038, 4.57, 21.973], [3.532, 5.891, 21.331], [7.229, 6.134, 23.521], [3.982, 1.167, 19.521], [1.985, 4.718, 24.003], [3.732, 3.601, 23.722], [8.983, 8.523, 25.543], [1.983, 3.28, 25.538], [9.326, 9.726, 21.926], [10.732, 7.379, 25.112], [9.356, 2.054, 21.213], [6.88, 1.304, 19.562], [1.6, 6.791, 20.792], [7.256, 4.01, 20.294], [5.28, 2.444, 21.712], [7.219, 8.799, 16.915], [5.482, 9.969, 24.019], [3.67, 8.385, 15.232], [10.735, 6.131, 23.524], [10.652, 0.428, 20.925], [8.984, 9.971, 24.022], [7.234, 3.605, 23.724], [8.984, 0.838, 25.496], [3.733, 2.133, 25.12], [1.982, 9.97, 24.02], [10.736, 3.601, 23.72], [8.986, 4.717, 24.001], [1.986, 0.836, 25.496], [5.481, 8.521, 25.54], [10.857, 8.01, 21.743], [5.484, 0.835, 25.495], [5.445, 5.233, 21.872], [1.697, 1.899, 21.211], [5.71, 7.499, 16.945], [10.606, 0.879, 18.965], [7.234, 8.859, 23.732], [8.986, 3.28, 25.534], [7.233, 0.887, 23.537], [7.232, 7.377, 25.11], [4.098, 7.723, 20.791], [3.919, 8.574, 17.146], [1.653, 9.692, 21.856], [5.482, 4.717, 24.003], [3.732, 8.856, 23.729], [2.455, 7.595, 17.968], [10.734, 0.882, 23.538], [9.151, 4.686, 21.962], [8.981, 6.082, 25.474], [1.877, 2.744, 15.57], [3.808, 1.24, 21.463], [5.43, 9.349, 18.631], [6.848, 0.222, 16.827], [5.482, 3.278, 25.536], [7.425, 5.693, 21.386], [1.553, 5.961, 18.791], [5.659, 8.697, 20.455], [1.761, 8.548, 13.639], [9.492, 5.362, 15.81], [5.681, 5.114, 18.37], [6.662, 6.998, 20.123], [9.515, 1.702, 14.447], [11.055, 9.547, 17.226], [5.037, 2.69, 17.06], [6.686, 3.313, 12.132], [2.786, 2.666, 12.686], [3.858, 0.068, 16.97], [5.253, 2.655, 14.306], [4.974, 0.141, 14.457], [8.872, 2.268, 18.19], [5.458, 6.639, 14.476], [2.1, 2.359, 18.157], [6.516, 7.293, 11.793], [8.759, 7.807, 15.783], [11.07, 4.216, 19.538], [9.125, 7.112, 20.836], [6.418, 4.568, 15.848], [11.046, 5.12, 12.129]]}, "run_times": ["melt and quench of 2 cells with the learned potential PET-MAD, 64 runs (165 atoms): 3,746 to 5,618 s each on 4 vCPUs (AMD EPYC).", "r²SCAN relaxation, 124 runs (165 atoms): 135 to 843 s each on 16 vCPUs (AMD EPYC, Intel Xeon).", "HSE06 single point, 4 runs (165 atoms): 507 to 550 s each on 16 vCPUs (AMD EPYC)."]}